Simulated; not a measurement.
{"formula": "Y2IrAg", "space_group": "Fm-3m", "property": "relaxed structure and formation energy", "method": {"name": "r²SCAN", "program": "dft", "known_error": "On alloys and other crystals with few anions or none in our tests, it missed measured formation enthalpies by 0.05 eV per atom and volumes by 1.5% on average. Its competing phases and elements may have used any of our builds. Put on one zero, their energies agreed within 0.13 meV per atom in nine of ten, but about one magnetic run in fifty ended in another state."}, "notes": ["A learned potential took the relaxation's first steps, and DFT finished it. No distortion of lower symmetry was looked for, except any that an order of spins or orbitals brings, so the crystal may be unstable against one.", "The values with spin–orbit coupling rest on a further run, with no atom moved. All the others leave it out.", "The hull is built from a list of measured and predicted phases of these elements, in the same method. Most of those were relaxed by a learned potential and then loosely by DFT, which in a few left the potential's cell as it was.", "In our tests the cohesive energies of 22 transition metals missed by 0.4 eV per atom on average, and a compound carries its elements' errors in proportion.", "The states at the Fermi level are averaged over about 0.1 eV.", "The formation energy is relative to hcp Y (ferromagnetic in r²SCAN, unlike the real metal; the moments lower that metal by about 40 meV per Y atom), fcc Ir and fcc Ag.", "The relaxed crystal is itself among the listed phases, one from the Materials Project."], "structure": {"cell": {"a": 7.007}, "sites": [["Y", "8c", 0.25, 0.25, 0.25], ["Ir", "4a", 0, 0, 0], ["Ag", "4b", 0.5, 0.5, 0.5]], "relaxed_in": "r²SCAN", "before_relaxation": {"source": "a calculated one from the Open Quantum Materials Database", "space_group": "Fm-3m", "cell": {"a": 7.035}, "sites": [["Y", "8c", 0.25, 0.25, 0.25], ["Ir", "4a", 0, 0, 0], ["Ag", "4b", 0.5, 0.5, 0.5]]}}, "values": {"formation_energy_eV_per_atom": -0.631, "energy_above_hull_meV_per_atom": 15, "cohesive_energy_eV_per_atom": 5.19, "band_gap_eV": 0.0, "states_at_fermi_level_per_eV_per_atom": 0.56, "unenhanced_sommerfeld_coefficient_mJ_per_K2_per_mol_of_atoms": 1.32, "density_g_per_cm3": 9.23, "volume_Å3_per_atom": 21.5, "magnetic_order": "none", "formation_energy_with_spin_orbit_eV_per_atom": -0.623, "band_gap_with_spin_orbit_eV": 0.0, "states_at_fermi_level_with_spin_orbit_per_eV_per_atom": 0.52, "dimensions_of_bonding": 3, "is_polar": false, "nearest_neighbours_Å": {"Y–Ag": 3.03, "Y–Ir": 3.03}, "neighbours": {"Y": "4 Ag at 3.03 Å, 4 Ir at 3.03 Å and 6 Y at 3.50 Å", "Ir": "8 Y at 3.03 Å and 6 Ag at 3.50 Å", "Ag": "8 Y at 3.03 Å and 6 Ir at 3.50 Å"}, "lowest_mixture_of_other_formulas": [{"formula": "YAg2", "space_group": "I4/mmm", "share_of_atoms": 0.375, "formation_energy_eV_per_atom": -0.315, "structure_is_from": "the Materials Project"}, {"formula": "Y5Ir3", "space_group": "P4/ncc", "share_of_atoms": 0.333, "formation_energy_eV_per_atom": -0.832, "structure_is_from": "the Materials Project"}, {"formula": "Y4Ir3", "space_group": "R-3m", "share_of_atoms": 0.292, "formation_energy_eV_per_atom": -0.859, "structure_is_from": "Alexandria"}], "energy_above_that_mixture_meV_per_atom": 15}, "notes_on_the_results": {"notes": ["Another structure of this formula, one from Alexandria in space group P4/mmm, lies 8 meV per atom above the crystal.", "No lower state came from starting with parallel or opposed spins."]}, "run_times": {"relaxation_and_ground_state": ["The learned potential PET-MAD, first guess at the structure, which DFT may not use (4 atoms): 13 s on 4 vCPUs (AMD EPYC).", "r²SCAN single point, 9 runs: from 4 s (4 atoms, 7×7×7 k-mesh, light settings) to 13 s (8 atoms, 216 k-points, spin-polarised, light settings) on 4 vCPUs (AMD EPYC), summing to 60 s.", "r²SCAN relaxation, 2 runs (4 atoms, 4 steps): 7 s (432 k-points) and 14 s (14×14×14 k-mesh) on 4 vCPUs (AMD EPYC).", "r²SCAN single point with band energies (4 atoms, 8×8×8 k-mesh, bands at 96 k-points): 8 s on 4 vCPUs (AMD EPYC).", "r²SCAN single point with density of states (4 atoms, 12×12×12 k-mesh): 8 s on 4 vCPUs (AMD EPYC).", "r²SCAN+SOC single point with density of states (4 atoms, 12×12×12 k-mesh): 20 s on 16 vCPUs (Intel Xeon).", "Together these used 13 vCPU-minutes."]}}